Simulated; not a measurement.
{"formula": "PtS6Cl2", "space_group": "P-1", "property": "relaxed structure and formation energy", "method": {"name": "r²SCAN+rVV10", "program": "dft", "known_error": "On crystals of molecules or chains in our tests, it missed measured formation enthalpies by 0.07 eV per atom and volumes by 3% on average. Its competing phases and elements may have used any of our builds. Put on one zero, their energies agreed within 0.13 meV per atom in nine of ten, but about one magnetic run in fifty ended in another state."}, "notes": ["The values with spin–orbit coupling rest on a further run, with no atom moved. All the others leave it out.", "The hull is built from a list of measured and predicted phases of these elements, in the same method. Most of those were relaxed by a learned potential and then loosely by DFT, which in a few left the potential's cell as it was.", "In our tests the cohesive energies of 22 transition metals missed by 0.4 eV per atom on average, and a compound carries its elements' errors in proportion.", "A label such as S1 counts that element's sites, in the structure's order.", "The formation energy is relative to fcc Pt, orthorhombic S₈ and Cl₂ molecules.", "Our list of phases has no other structure of this formula, so none was compared.", "In our tests on compounds of Rh, Ir, Pd, Pt or Au with oxygen or a halogen, the gap in r²SCAN+rVV10 was typically 30 to 50% narrower than HSE06's, which may itself be too wide."], "structure": {"cell": {"a": 4.236, "b": 7.148, "c": 7.589, "alpha": 64.69, "beta": 83.53, "gamma": 82.63}, "sites": [["Pt", "1a", 0, 0, 0], ["S", "2i", 0.0447, 0.515, 0.7426], ["S", "2i", 0.1478, 0.2356, 0.4857], ["S", "2i", 0.1495, 0.732, 0.2828], ["Cl", "2i", 0.3712, 0.8418, 0.8469]], "relaxed_in": "r²SCAN+rVV10", "before_relaxation": {"source": "a calculated one from the Open Quantum Materials Database", "space_group": "P-1", "cell": {"a": 4.791, "b": 7.258, "c": 7.696, "alpha": 64.16, "beta": 78.15, "gamma": 86.59}, "sites": [["Pt", "1a", 0, 0, 0], ["S", "2i", 0.0423, 0.5186, 0.7341], ["S", "2i", 0.1293, 0.2497, 0.4763], ["S", "2i", 0.1385, 0.7432, 0.268], ["Cl", "2i", 0.3354, 0.8823, 0.8106]]}}, "values": {"formation_energy_eV_per_atom": -0.227, "energy_above_hull_meV_per_atom": 63, "cohesive_energy_eV_per_atom": 3.25, "band_gap_eV": 1.71, "gap_is_direct": false, "least_direct_gap_eV": 1.76, "density_g_per_cm3": 3.7, "volume_Å3_per_atom": 22.84, "magnetic_order": "none", "formation_energy_with_spin_orbit_eV_per_atom": -0.22, "band_gap_with_spin_orbit_eV": 1.68, "least_direct_gap_with_spin_orbit_eV": 1.74, "dimensions_of_bonding": 1, "is_polar": false, "nearest_neighbours_Å": {"S–S": 2.04, "Pt–S": 2.27, "Pt–Cl": 2.31}, "neighbours": {"Pt": "2 S at 2.27 Å and 2 Cl at 2.31 Å [PtS₂Cl₂ square, angles 86 to 94°]", "S1": "2 S at 2.04 and 2.13 Å (101° apart)", "S2": "2 S at 2.04 and 2.12 Å (99° apart)", "S3": "2 S at 2.12 and 2.13 Å and 1 Pt at 2.27 Å", "Cl": "1 Pt at 2.31 Å"}, "lowest_mixture_of_other_formulas": [{"formula": "PtS2Cl2", "space_group": "C2/m", "share_of_atoms": 0.556, "formation_energy_eV_per_atom": -0.523, "structure_is_by_analogy": true}, {"formula": "S", "share_of_atoms": 0.444}], "energy_above_that_mixture_meV_per_atom": 63}, "notes_on_the_results": {"notes": ["DFT reaches this structure both by itself and after a learned potential has taken the relaxation's first steps. No distortion of lower symmetry was looked for, except any that an order of spins or orbitals brings, so the crystal may be unstable against one.", "The strongest bonds, judged by their lengths, form chains, and the shortest contact between those is S–Cl at 3.25 Å.", "No moments survive from a start with parallel spins.", "The band gap is indirect, from the zone-boundary point k = (0.5, 0.5, 0.5) to a point near k = (0.17, 0.32, −0.12). The least direct gap lies at the zone-boundary point k = (0.5, 0.5, 0.5). Here k is in the reciprocal axes of the conventional cell."]}, "run_times": {"relaxation_and_ground_state": ["The learned potential PET-MAD, first guess at the structure, which DFT may not use (9 atoms): 9 s on 4 vCPUs (Intel Xeon).", "r²SCAN+rVV10 single point, 3 runs (9 atoms): from 10 s (36 k-points) to 30 s (45 k-points, spin-polarised) on 4 vCPUs (Intel Xeon), summing to 70 s.", "r²SCAN+rVV10 relaxation, 5 runs (9 atoms): from 7 s (36 k-points, 2 steps) to 29 s (48 k-points, 13 steps) on 16 vCPUs (Intel Xeon), summing to 69 s.", "r²SCAN+rVV10 single point with band energies (9 atoms, 48 k-points, bands at 186 k-points): 10 s on 16 vCPUs (Intel Xeon).", "r²SCAN+rVV10 single point with band energies, 2 runs (9 atoms, 48 k-points): 14 s (bands at 15 k-points) and 17 s (bands at 37 k-points) on 4 vCPUs (Intel Xeon).", "r²SCAN+rVV10+SOC single point with band energies (9 atoms, 36 k-points, bands at 15 k-points): 7 s on 16 vCPUs (Intel Xeon).", "Together these used 30 vCPU-minutes."]}}